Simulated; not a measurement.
{"formula": "Y3Ni6Zn5", "space_group": "Immm", "property": "optical response and colour of a metal", "method": {"name": "r²SCAN", "program": "dft", "known_error": "In our tests on 21 metals, its reflectance near 633 nm missed the measured one by 4 percentage points in the median, but by 19 to 28 in copper, TiN and AuAl₂, and in an earlier test by 38 in VN."}, "notes": ["The spectrum is that of independent particles, without local fields or spin–orbit coupling. The free electrons' damping isn't calculated, but taken as 0.1 eV. The transitions between bands are smeared by 0.1 eV, and their lifetimes, which would smooth peaks and dips, are left out.", "A reflectance is a flat surface's at normal incidence, and the colour is that of its mirror reflection in daylight. They and ε are means over polarisations. The film is free-standing and has that mean ε, and the sunlight is AM1.5G. The sphere is far smaller than the wavelength, and a value for a range is a mean over photon energy.", "The lowest plasmon is taken as the first energy at which ε₁ rises through zero with an ε₂ under 2, or under 5 if that zero is sharp. The strongest peak of energy loss can lie far higher. Over 8 eV ε₁ often grazes zero, so the plasmon can be many eV wide, and another zero could have counted. Its energy hasn't been tested against measurement."], "values": {"unscreened_plasma_energy_of_free_electrons_eV": 3.55, "least_unscreened_plasma_energy_over_polarisations_eV": 3.12, "polarisation_of_plasmon_and_onset": "along a", "lowest_plasmon_eV": 13.54, "interband_onset_eV": null, "reflectance_percent": {"450 nm": 55, "550 nm": 60, "633 nm": 59, "650 nm": 60}, "permittivity_at_633_nm": {"ε1": -5.5, "ε2": 18}, "interband_ε2": {"0.5 eV": 99, "0.75 eV": 54, "1 eV": 36, "1.25 eV": 29, "1.5 eV": 25, "2 eV": 18, "3 eV": 12, "5 eV": 5.3}, "plasmonic_quality_−ε1/ε2_at_633_nm": 0.3, "colour_CIELAB": {"L*": 81, "a*": -1, "b*": 4, "C*": 4}, "sunlight_absorbed_by_an_opaque_piece_percent": 36, "daylight_through_a_10_nm_film_percent": 25, "width_of_hyperbolic_range_eV": 0.0, "absorption_of_a_small_sphere_in_water_um2_per_um3": {"400 to 700 nm": 19, "700 to 1350 nm": 4.9}, "mean_interband_ε2_from_800_to_2500_nm": 43}, "structure": {"cell": {"a": 4.121, "b": 8.745, "c": 12.042}, "sites": [["Y", "2a", 0, 0, 0], ["Y", "4i", 0, 0, 0.3187], ["Ni", "4h", 0, 0.2101, 0.5], ["Ni", "8l", 0, 0.2738, 0.1099], ["Zn", "2d", 0.5, 0, 0.5], ["Zn", "8l", 0, 0.3422, 0.318]], "relaxed_in": "r²SCAN", "starting_structure": "a calculated one from the Alexandria database"}, "ground_state": {"method": "r²SCAN", "program": "dft", "energy_above_hull_meV_per_atom": 29, "magnetic_order": "none"}, "notes_on_the_results": {"notes": ["The free electrons' plasma energy is 3.55 eV (4.3 along a, 3.1 along b and 3.1 along c). The plasmon is given for light polarised along a, where the crystal conducts best. That polarisation's ε₁ first rises through zero at 5.42 eV, but with an ε₂ of 3.8 that is too damped to count as a plasmon. With such a loss a zero counts only if its width is under a fifth of its energy, and this one's width is 2.81 eV. The lowest zero that is sharp, or has little loss, is the plasmon at 13.54 eV.", "For light polarised along a, the ε₂ of the transitions between bands is already over 1 at 0.3 eV, the lowest energy that is looked at, so no onset is given. A clear window, in which it stays under 1 just above the plasmon, is looked for only where the plasmon lies under 5 eV.", "At 633 nm, depending on the polarisation, it reflects 59% along a, 57% along b and 62% along c, a contrast of 5 points.", "The absorption of a small sphere of it in water has no strong, clear peak between 0.5 and 5 eV, but rises to 93 μm² per μm³ by 5 eV. The sphere's plasmon needs ε₁ near −3.5 and a small ε₂.", "From 5.42 eV to 6.46 eV, ε₁ is negative for one polarisation and positive for another, and that is the widest of several such stretches. But to count as hyperbolic it has to be larger in size than ε₂ in both, and no such range is 0.05 eV wide. Within that stretch it comes nearest at 6.24 eV, where ε is 1.0 + 4.8i along a, −2.5 + 3.6i along b and −0.10 + 3.9i along c."]}, "run_times": {"this_property": ["r²SCAN single point with independent-particle optics (14 atoms, 288 k-points, 144-point k-mesh for the optics, 213 bands, k·p interpolation between the k-points): 2.3 min on 4 vCPUs (AMD EPYC 9R45)."]}}